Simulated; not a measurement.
{"formula": "Y2O3", "space_group": "Ia-3", "property": "a dopant's or impurity's charge states, levels and formation energy", "of": {"defect": "interstitial Ar"}, "series": ["Guests between the atoms in Y2O3 (Ia-3)", "Ar between the atoms in different crystals"], "results": {"r²SCAN": {"method": {"name": "r²SCAN supercell at one k-point, searched from several starting structures in PBEsol, corrected for its size, and set against HSE06's band edges, with the energies of the states that are stable or nearly so from a larger supercell of 160 atoms", "program": "VASP 6.6.1 for the supercells and the alignment of the band edges, and our DFT code for the host's permittivities, gap in HSE06 and competing phases, with our own scripts for the search, the relaxations and the size correction", "known_error": "As it's run here, against 10 measured levels of interstitials (all in Si or Ge), this method was 0.08 eV off on average, or 7% of the gap (18% at worst), where guessing mid-gap is 27% off. Any that it didn't find in the gap (2) count as at its edge. That passed our mark. The tests of the method as it's run here weren't blind: the calculation, and our rules for which values count, were refined after results on those cases had been seen, though nothing was fitted to them. Formation energies were checked only for 8 interstitial 3d metals in Si, and were 0.43 eV (16%) from measured ones on average, and mostly too low.", "formation_energies": "They are VASP's, all lowered by 0.02 eV, which is our DFT code's difference from it on single points at a charge of 0, each with its own elements. That is because VASP's PAW files here are lighter."}, "values": {"host_band_gap_in_HSE06_eV": 5.65, "stable_charges": [2, 0], "further_charges_may_be_stable": true, "transition_levels": [{"charges": "+2/0", "above_valence_band_eV": 0.93, "below_conduction_band_eV": 4.72}], "formation_energy_with_fermi_level_at_valence_band_top_eV": {"+2": 2.38, "+1": 4.29, "0": 4.24}, "formation_energy_with_fermi_level_in_mid_gap_eV": 4.24, "growth_for_these_energies": {"favours_the_defect": "most", "chemical_potentials_from_elements_at_0_K_eV": {"Ar": 0.0}, "in_equilibrium_with": ["elemental Ar"]}}, "bader_charges": {"method": "Bader's partition of r²SCAN's density in our DFT code, on VASP's structures and spins, in units of e. They are usually much smaller than formal charges.", "by_the_cell's_charge": {"+2": {"guest": -0.04, "nearest_neighbours": [{"element": "Y", "count": 4, "mean_charge": 2.17, "in_the_perfect_crystal": 2.21}, {"element": "O", "count": 6, "mean_charge": -1.24, "in_the_perfect_crystal": -1.47}]}, "0": {"guest": -0.05, "nearest_neighbours": [{"element": "Y", "count": 4, "mean_charge": 2.2, "in_the_perfect_crystal": 2.21}, {"element": "O", "count": 6, "mean_charge": -1.46, "in_the_perfect_crystal": -1.47}]}, "−1": {"guest": -0.06, "nearest_neighbours": [{"element": "Y", "count": 4, "mean_charge": 2.08, "in_the_perfect_crystal": 2.21}, {"element": "O", "count": 6, "mean_charge": -1.46, "in_the_perfect_crystal": -1.47}]}, "−2": {"guest": -0.06, "nearest_neighbours": [{"element": "Y", "count": 4, "mean_charge": 1.99, "in_the_perfect_crystal": 2.21}, {"element": "O", "count": 6, "mean_charge": -1.46, "in_the_perfect_crystal": -1.47}]}}}, "second_code": {"method": "Our DFT code repeated the stable states in r²SCAN as single points on VASP's structures and spins, with its own PAW files and its own energies of the elements. It then searched each for a lower electronic state, with the spin free and the atoms held. The structures, the band edges, any change in a larger supercell and any hydrogen-like estimate are taken from the first calculation, so those aren't checked.", "levels_above_valence_band": {"(+2/0)": {"VASP_eV": 0.93, "dft_eV": 0.96, "difference_as_percent_of_the_gap": 0.4}}, "formation_energy_from_the_elements_in_mid_gap": {"VASP_eV": 4.27, "dft_eV": 4.24, "difference_as_percent": -0.6}, "search_by_charge": {"+2": "It found no state more than 0.05 eV lower.", "0": "It found no state more than 0.05 eV lower.", "−1": "It found no state more than 0.05 eV lower.", "−2": "It found no state more than 0.05 eV lower."}}}, "HSE06": {"method": {"name": "HSE06 supercell at one k-point, with the atoms relaxed from where r²SCAN left them after a search in PBEsol, and also from where the other hybrid did, and corrected for its size, with r²SCAN's changes of energy in a larger supercell of 160 atoms", "program": "Our DFT code, after the semilocal runs in VASP 6.6.1, with our own scripts for the search, the relaxations and the size correction", "known_error": "As it's run here, against 9 measured levels of interstitials (all in Si or Ge), this method was 0.13 eV off on average, or 12% of the gap (28% at worst), where guessing mid-gap is 26% off. Any that it didn't find in the gap (2) count as at its edge. That missed our pass mark, since it lacked over a fifth of the levels. It gave no value for 1 more. The tests of the method as it's run here weren't blind: the calculation, and our rules for which values count, were refined after results on those cases had been seen, though nothing was fitted to them."}, "values": {"host_band_gap_eV": 5.65, "stable_charges": null, "transition_levels": [{"charges": "+2/0", "above_valence_band_eV": 1.05, "below_conduction_band_eV": 4.6}, {"charges": "0/-1", "above_valence_band_eV": null, "below_conduction_band_eV": null}, {"charges": "-1/-2", "above_valence_band_eV": null, "below_conduction_band_eV": null}]}}, "DD-RSH-CAM": {"method": {"name": "DD-RSH-CAM supercell at one k-point, with the atoms relaxed from where r²SCAN left them after a search in PBEsol, and corrected for its size, with r²SCAN's changes of energy in a larger supercell of 160 atoms", "program": "Our DFT code, after the semilocal runs in VASP 6.6.1, with our own scripts for the search, the relaxations and the size correction", "known_error": "As it's run here, against 9 measured levels of interstitials (all in Si or Ge), this method was 0.23 eV off on average, or 20% of the gap (54% at worst), and mostly too high, where guessing mid-gap is 26% off. Any that it didn't find in the gap (2) count as at its edge. That missed our pass mark, since it lacked over a fifth of the levels. It gave no value for 1 more. The tests of the method as it's run here weren't blind: the calculation, and our rules for which values count, were refined after results on those cases had been seen, though nothing was fitted to them."}, "values": {"host_band_gap_eV": 7.08, "stable_charges": null, "transition_levels": [{"charges": "+2/0", "above_valence_band_eV": 2.14, "below_conduction_band_eV": 4.94}, {"charges": "0/-1", "above_valence_band_eV": null, "below_conduction_band_eV": null}, {"charges": "-1/-2", "above_valence_band_eV": null, "below_conduction_band_eV": null}]}}}, "agreement": "This defect has no settled list of stable charges in HSE06 or DD-RSH-CAM, so the functionals aren't compared on those, or on whether it has donor or acceptor levels. The one level that can be compared is (+2/0): r²SCAN, HSE06 and DD-RSH-CAM put it 16%, 19% and 30% of the way up their gaps, and differ by 14% of the gap. Levels that aren't settled in HSE06 and DD-RSH-CAM are left out of this comparison, and may differ more. These results aren't independent: the hybrids start from r²SCAN's structures and spins, or from each other's, and try no other charge, and r²SCAN takes HSE06's band edges.", "formation_energy_from_the_elements_in_mid_gap": {"about": "The guest comes from its element at 0 K, and any atom that it replaces returns to its own, so no compound limits their chemical potentials. The Fermi level is in the middle of HSE06's gap, and each method has its own lowest charge there. The elements have r²SCAN's structures and magnetic orders in each method, but for weak moments and moves worth under 0.05 eV, and any change that r²SCAN found in a larger supercell is added in each. Unless it's noted otherwise, the r²SCAN and rev-vdW-DF2 values are VASP's, shifted by our DFT code's difference from it on single points in r²SCAN. The HSE06 value comes from the same code and supercells as its levels, with no dispersion forces. The rev-vdW-DF2 value comes from single points in VASP on r²SCAN's structures and spins, at each charge within 0.5 eV of the lowest in r²SCAN. HSE06's and rev-vdW-DF2's formation energies haven't been checked against measurements.", "r²SCAN": {"program": "VASP, shifted towards our DFT code", "charge": 0, "energy_eV": 4.24}, "HSE06": {"program": "our DFT code", "charge": 0, "energy_eV": 4.41, "by_charge_with_fermi_level_at_valence_band_top_eV": {"+2": 2.31, "0": 4.41}}, "rev-vdW-DF2": {"program": "VASP, shifted towards our DFT code", "charge": 0, "energy_eV": 3.97}, "agreement": {"on_the_sign": "they agree", "spread_eV": 0.44, "spread_as_percent_of_the_mean_size": 10}}, "explaining_quantities": {"about": "These are for the first supercell, and the charges that came out stable, except those whose energy is only an estimate. Each functional relaxes from the last one's structure, and stops once it's predicted to gain under 8 meV more (16 in r²SCAN, after its first step), so distances may be a few hundredths of an Å off its own minimum, or still the last one's. One k-point can split bonds that should be equal, by as much as 6% for a soft centre in a narrow gap, and so a splitting of that size doesn't show a real distortion. A guest's move off its site may be false too. Orbitals are Kohn–Sham ones at the supercell's one k-point, which misses the band edges, and count from that functional's own valence-band top with no correction for the cell's charge, so they aren't transition levels. The nearest atoms needn't all be bonded.", "host_band_edges_on_r²SCAN's_structure_with_the_mean_potentials_aligned": {"r²SCAN": {"valence_band_top_eV": 0.0, "conduction_band_bottom_eV": 4.67}, "HSE06": {"valence_band_top_eV": -0.74, "conduction_band_bottom_eV": 4.92}}, "host_static_permittivity_in_r²SCAN_principal_values": [12.8, 12.8, 12.8], "r²SCAN": {"moments_and_shares": "within VASP's atomic spheres", "by_charge": {"+2": {"no_atom_moved_in_this_functional": true, "nearest_atoms_Å": {"Y": [2.62, 2.69, 2.7, 2.99], "O": [2.67, 2.71, 2.81, 3.1, 3.11, 3.19, 3.21, 3.21]}, "largest_move_of_a_host_atom_Å": 3.11, "the_cell's_moment_μB": 0, "highest_filled_orbital": {"eV": -0.03, "percent_on_the_guest": 0}, "lowest_empty_orbital": {"eV": 4.39, "percent_on_the_guest": 0}}, "0": {"no_atom_moved_in_this_functional": true, "nearest_atoms_Å": {"O": [2.55, 2.55, 2.55, 2.6, 2.6, 2.6], "Y": [2.59, 2.59, 2.59, 2.64]}, "largest_move_of_a_host_atom_Å": 0.17, "the_cell's_moment_μB": 0, "highest_filled_orbital": {"eV": 0.09, "percent_on_the_guest": 2}, "lowest_empty_orbital": {"eV": 5.04, "percent_on_the_guest": 0}}, "-1": {"is_settled": false, "nearest_atoms_Å": {"O": [2.53, 2.57, 2.6, 2.64, 2.69, 2.88], "Y": [2.58, 2.6, 2.68, 2.86]}, "largest_move_of_a_host_atom_Å": 0.68, "the_cell's_moment_μB": 1, "moment_on_the_guest_μB": 0.0, "highest_filled_orbital": {"eV": 3.48, "percent_on_the_guest": 0}, "lowest_empty_orbital": {"eV": 4.82, "percent_on_the_guest": 0}}, "-2": {"is_settled": false, "nearest_atoms_Å": {"O": [2.52, 2.58, 2.61, 2.63, 2.71, 2.93], "Y": [2.57, 2.6, 2.69, 2.91]}, "largest_move_of_a_host_atom_Å": 0.75, "the_cell's_moment_μB": 0, "highest_filled_orbital": {"eV": 4.07, "percent_on_the_guest": 0}, "lowest_empty_orbital": {"eV": 5.04, "percent_on_the_guest": 0}}}}, "HSE06": {"moments_and_shares": "Hirshfeld's and Voronoi's, in our DFT code", "by_charge": {"+2": {"is_settled": false, "nearest_atoms_Å": {"Y": [2.62, 2.69, 2.7, 2.97], "O": [2.67, 2.69, 2.81, 3.09, 3.09, 3.19, 3.19, 3.23]}, "largest_move_of_a_host_atom_Å": 3.08, "the_cell's_moment_μB": 0, "highest_filled_orbital": {"eV": -0.03, "percent_on_the_guest": 0}, "lowest_empty_orbital": {"eV": 5.76, "percent_on_the_guest": 2}}, "0": {"is_settled": false, "nearest_atoms_Å": {"O": [2.56, 2.56, 2.56, 2.61, 2.61, 2.61], "Y": [2.59, 2.59, 2.59, 2.64]}, "largest_move_of_a_host_atom_Å": 0.18, "the_cell's_moment_μB": 0, "highest_filled_orbital": {"eV": 0.07, "percent_on_the_guest": 2}, "lowest_empty_orbital": {"eV": 6.07, "percent_on_the_guest": 1}}, "-1": {"is_settled": false, "nearest_atoms_Å": {"O": [2.53, 2.57, 2.6, 2.65, 2.69, 2.88], "Y": [2.57, 2.6, 2.68, 2.87]}, "largest_move_of_a_host_atom_Å": 0.67, "the_cell's_moment_μB": 1, "moment_on_the_guest_μB": 0.0, "highest_filled_orbital": {"eV": 4.06, "percent_on_the_guest": 0}, "lowest_empty_orbital": {"eV": 5.88, "percent_on_the_guest": 1}}, "-2": {"is_settled": false, "nearest_atoms_Å": {"O": [2.52, 2.57, 2.6, 2.64, 2.71, 2.94], "Y": [2.56, 2.6, 2.7, 2.92]}, "largest_move_of_a_host_atom_Å": 0.74, "the_cell's_moment_μB": 0, "highest_filled_orbital": {"eV": 4.64, "percent_on_the_guest": 0}, "lowest_empty_orbital": {"eV": 6.04, "percent_on_the_guest": 1}}}}, "DD-RSH-CAM": {"moments_and_shares": "Hirshfeld's and Voronoi's, in our DFT code", "by_charge": {"+2": {"is_settled": false, "nearest_atoms_Å": {"Y": [2.62, 2.69, 2.7, 2.99], "O": [2.67, 2.69, 2.81, 3.09, 3.1, 3.18, 3.21, 3.22]}, "largest_move_of_a_host_atom_Å": 3.1, "the_cell's_moment_μB": 0, "highest_filled_orbital": {"eV": -0.03, "percent_on_the_guest": 0}, "lowest_empty_orbital": {"eV": 7.26, "percent_on_the_guest": 2}}, "0": {"is_settled": false, "nearest_atoms_Å": {"O": [2.57, 2.57, 2.57, 2.61, 2.61, 2.61], "Y": [2.59, 2.59, 2.59, 2.64]}, "largest_move_of_a_host_atom_Å": 0.17, "the_cell's_moment_μB": 0, "highest_filled_orbital": {"eV": 0.04, "percent_on_the_guest": 2}, "lowest_empty_orbital": {"eV": 7.52, "percent_on_the_guest": 1}}, "-1": {"is_settled": false, "nearest_atoms_Å": {"O": [2.53, 2.57, 2.6, 2.65, 2.69, 2.88], "Y": [2.57, 2.6, 2.68, 2.86]}, "largest_move_of_a_host_atom_Å": 0.66, "the_cell's_moment_μB": 1, "moment_on_the_guest_μB": 0.0, "highest_filled_orbital": {"eV": 4.61, "percent_on_the_guest": 0}, "lowest_empty_orbital": {"eV": 7.36, "percent_on_the_guest": 1}}, "-2": {"is_settled": false, "nearest_atoms_Å": {"O": [2.52, 2.58, 2.6, 2.64, 2.71, 2.93], "Y": [2.56, 2.6, 2.69, 2.91]}, "largest_move_of_a_host_atom_Å": 0.73, "the_cell's_moment_μB": 0, "highest_filled_orbital": {"eV": 5.24, "percent_on_the_guest": 0}, "lowest_empty_orbital": {"eV": 7.51, "percent_on_the_guest": 1}}}}}, "structure": {"host": {"relaxed_in": "r²SCAN", "relaxed_by": "our DFT code", "cell": {"a": 10.609}, "sites": [["Y", "8a", 0, 0, 0], ["Y", "24d", 0.2826, 0, 0.25], ["O", "48e", 0.0983, 0.1408, 0.6299]], "starting_structure": "a measured one from the Crystallography Open Database"}, "defect_in_r²SCAN": {"supercell_vectors_Å": [[0.0, 0.0, -10.609], [0.0, 10.609, 0.0], [10.609, 0.0, 0.0]], "the_16_nearest_atoms_from_the_guest_by_charge_Å": {"+2": [["Y", -0.85, 0.96, 2.28], ["O", -2.18, 1.46, 0.49], ["Y", -0.8, -2.13, -1.44], ["Y", 2.19, 0.61, -1.45], ["O", -1.03, 2.43, 0.62], ["O", 0.68, -0.77, -2.61], ["Y", 1.66, -1.94, 1.55], ["O", 3.01, -0.72, 0.21], ["O", 0.75, -0.46, 2.98], ["O", 0.76, 2.13, -2.25], ["O", 0.75, -3.12, -0.14], ["O", -2.23, -0.56, -2.24], ["O", -2.16, -0.81, 2.7], ["O", -2.11, -2.86, 0.22], ["Y", -0.75, 0.81, -3.48], ["O", 3.07, 2.13, -0.16]], "0": [["O", -0.48, 2.51, -0.04], ["O", -0.04, -0.48, 2.51], ["O", 2.51, -0.03, -0.48], ["Y", 1.27, 1.65, -1.54], ["Y", 1.64, -1.54, 1.28], ["Y", -1.54, 1.28, 1.64], ["O", -0.05, -2.6, 0.07], ["O", -2.6, 0.07, -0.04], ["O", 0.07, -0.04, -2.6], ["Y", -1.53, -1.52, -1.53], ["O", 2.82, 0.02, 2.46], ["O", 0.01, 2.46, 2.82], ["O", 2.46, 2.83, 0.01], ["O", 2.84, -2.95, -0.04], ["O", -0.41, -2.94, -2.82], ["O", -2.95, -0.04, 2.84]], "-1, not settled": [["O", -2.43, -0.47, 0.51], ["O", 1.0, 2.36, -0.17], ["Y", 1.73, 0.93, -1.66], ["Y", -1.45, 1.03, 1.9], ["O", 0.17, -0.88, -2.44], ["O", 0.12, -0.46, 2.6], ["Y", -1.5, -1.88, -1.18], ["O", 2.67, -0.31, 0.07], ["Y", 1.59, -1.83, 1.52], ["O", 0.16, -2.87, 0.0], ["O", -2.28, 2.38, 0.13], ["O", 0.11, 2.08, -2.81], ["O", -2.71, -0.34, -2.37], ["Y", -0.68, 3.46, -1.11], ["O", 0.08, 2.41, 2.95], ["Y", -3.75, 0.83, -0.77]], "-2, not settled": [["O", -2.41, -0.53, 0.48], ["Y", 1.76, 0.87, -1.65], ["O", 1.07, 2.34, -0.18], ["Y", -1.44, 0.95, 1.95], ["O", 0.19, -0.94, -2.42], ["O", 0.18, -0.5, 2.58], ["Y", -1.49, -1.93, -1.14], ["O", 2.68, -0.36, 0.08], ["Y", 1.6, -1.88, 1.53], ["O", 0.18, -2.92, 0.02], ["O", -2.28, 2.34, 0.12], ["O", 0.13, 2.02, -2.79], ["O", -2.7, -0.39, -2.35], ["Y", -0.66, 3.39, -1.09], ["O", 0.1, 2.36, 2.96], ["Y", -3.74, 0.78, -0.75]]}}}, "notes": {"on all the methods": ["Where this defect is positive or negative, the Ar atom itself probably stays neutral, and the carriers lie mostly on the host's atoms, so those levels aren't Ar's own. It wasn't tested whether the same distortion would hold them without the Ar, and no barrier to it was calculated.", "Charges from +2 to −2 were calculated, in a supercell of 80 atoms whose images lie 10.6 Å apart. There, at one mean-value k-point, away from Γ, VASP relaxed 74 defect structures with PBEsol, and then, with r²SCAN, the best at each charge that the defect held. A relaxation stops, often at its first step in the second functional, once it is predicted to gain under 4 meV more in the first or 8 meV in the second (16 after its first step), and that gain is counted. One that runs out of steps may have up to 50 meV left. The size correction (after Kumagai and Oba) uses a static permittivity of 12.8. Of the structures in PBEsol, 48 began from random places, at charges of +2, 0, −1 and −2. Where PBEsol left other forms near the best there, the lowest few were relaxed in r²SCAN too. Last, seven in PBEsol began from the best structure of a nearby charge. That stage, with its finds carried to nearby charges, lowered the first supercell's own state by 0.19 eV at +2.", "Only its likeliest places and some random ones were calculated, so a lower one may have been missed.", "A guest that takes a host atom's site, and leaves that atom between the others, can count as this defect too, but the search often misses such forms. The values aren't compared with those of the two as separate defects, which may cost less.", "At a charge of +2 it has in effect taken one O's site in the first supercell, so the atom without a site is the host's.", "Only the nearest neighbours are listed, so longer bonds may be left out.", "Every value leaves out spin–orbit coupling, which in r²SCAN hardly changes the host's gap.", "The host was relaxed with its symmetry kept. On a coarser k-mesh that both codes took, VASP's gap with the supercell's PAW files differs from our DFT code's in HSE06 by −0.007 eV (−0.1%), and in DD-RSH-CAM by −0.018 eV (−0.3%).", "DD-RSH-CAM's share of exact exchange comes from the electronic permittivity in r²SCAN, and wasn't made self-consistent. Fitted to the screening in the random-phase approximation on r²SCAN's bands, its inverse range is 1.37 Å⁻¹.", "The search can still miss a lower structure. In 91 settled defects of a random sample, twelve further random starting structures at each charge that they held lowered the least energy at some Fermi level by over 0.1 eV in 11, in r²SCAN's first supercell. The median of those falls was 0.4 eV (17% of the gap), and the largest 1.9 eV. Counting unstable charges too, 27 of 424 states fell by over 0.1 eV. This record's values include no such further random structures.", "At a charge of +2, the stage with random starts replaced the search's earlier state, for a gain of under 0.5 eV. That earlier state didn't go on to any larger supercell or hybrid, where it could be the lower. ", "To scale any error here, 0.1 eV is 1.8% of this crystal's gap in HSE06. The tests and other runs of ours that the methods' notes cite mostly used earlier builds of the programs."], "on r²SCAN": ["Aligned by the mean electrostatic potential, HSE06's valence-band top lies 0.74 eV below r²SCAN's, and its conduction-band bottom 0.24 eV above r²SCAN's, whose gap is 4.67 eV with the supercell's settings. Unless it is said below, a deep level stays put while those edges move, so its depth changes by that edge's shift.", "With r²SCAN, VASP also relaxed the states that are stable or nearly so in a larger supercell, of 160 atoms whose images lie 15.0 Å apart, and corrected them likewise. That changed their energies by +0.04 eV at +2, −0.01 eV at +1, −0.05 eV at 0, −0.06 eV at −1 and −0.04 eV at −2. The results include those changes, while the structures and the relaxation that follows a capture are the first cell's. Any other charge takes the change of the nearest one that was repeated. Counting from the valence-band top, the first cell alone gave (+2/0) at 0.98 eV; (0/−1) at 5.20 eV; (−1/−2) at 5.61 eV. Not all of that is settled.", "The level (+2/0) takes more than one electron at once (negative U), and there the charge +1 lies 0.98 eV higher.", "At a charge of 0, it has 6 O at 2.55 to 2.60 Å and 4 Y at 2.59 to 2.64 Å. At a charge of −1, with one unpaired electron and 59% of the atoms' spin on two Y, it has 6 O at 2.53 to 2.88 Å and 4 Y at 2.58 to 2.86 Å. At a charge of +2, it has 4 Y at 2.62 to 2.99 Å and 6 O at 2.67 to 3.19 Å, and one O atom has moved 3.1 Å away from it, and two O have formed a bond of 1.51 Å. At a charge of −2, it has 6 O at 2.52 to 2.93 Å and 4 Y at 2.57 to 2.91 Å, and one O atom has moved 0.7 Å away from it.", "The following capture's numbers are only for information, and aren't settled, since the energy of one of its two charges isn't. At a charge of −1 the defect can capture a hole from the valence-band top, which frees 5.20 eV. The atoms then move, by 6.4 amu^½ Å in mass-weighted distance, and give 1.42 eV to phonons, so the emission peaks at 3.78 eV. Of that relaxation, 0.27 eV is the correction for the cell's size, mostly for the ions' polarisation beyond it. The motion and its forces are only those within the cell. By the forces that set off that motion, the phonons' mean energy is 45 meV, and so the Huang–Rhys factor is 31. That makes the band 0.60 eV wide at half its height in the cold, and 0.71 eV at 300 K. The two states' parabolas cross 2.5 eV up, which is the classical barrier to capture without light. Any error in HSE06's gap passes into these energies.", "At a charge of −1, but for the move of the conduction-band bottom to HSE06's, electrons are bound hardly more deeply than in the perfect crystal, if at all, and may lie on the host. So that charge isn't counted. Whether a charge more negative than 0 is stable isn't known, since that turns on an energy that this method can't give.", "These numbers aren't settled, and are only for information. With the Fermi level at the valence-band top, the formation energy came out at 9.45 eV at a charge of −1 and 15.06 eV at −2. Counted from the valence-band top, the runs put the level (0/−1) at 5.20 eV and the level (−1/−2) at 5.62 eV.", "HSE06 often makes so wide a gap too narrow, by a few tenths of an eV or, in the widest, by over 2 eV, so levels may lie further from one edge or both than is given, and one just inside the true gap may be missed. The edges' error also passes into the formation energies of charged states, and of those with a shallow or localised carrier.", "At a charge of +2, some of the holes are in a bond between the host's own O atoms. In r²SCAN the lowest such bond that we found in the perfect crystal, calculated likewise, has its own level (+2/0) 0.32 eV above the valence-band top. To move two of the defect's holes into one far away would cost 1.23 eV at +2.", "The chemical potentials rest on energies at 0 K in r²SCAN, by our DFT code, of the elements, the host and any competing phases, each relaxed within its symmetry and searched for lower magnetic states in small cells. Those phases were picked from lists of known and predicted crystals by earlier calculations and learned potentials' estimates, so one may have been missed. Unmeasured cells that seem to be only the host with a little of the guest weren't counted.", "Between the charges +2 and 0 this Ar's Bader charge changes by only 0.01 e, so the carriers that make that difference probably lie mostly on the host's atoms.", "Between the charges 0 and −1 this Ar's Bader charge changes by only 0.01 e, so the carriers that make that difference probably lie mostly on the host's atoms.", "Between the charges −1 and −2 this Ar's Bader charge changes by only 0.01 e, so the carriers that make that difference probably lie mostly on the host's atoms."], "on HSE06": ["Our DFT code then relaxed the perfect cell and six of the defect's structures in HSE06, on the same lattice. The perfect cell's atoms hardly moved. The valence-band top and the gap of 5.65 eV are HSE06's by our DFT code for the crystal's own cell, whose atoms were relaxed likewise, but on a k-mesh and with its symmetry kept. That hardly changed the gap.", "The study in r²SCAN has these doubts. At a charge of −1, but for the move of the conduction-band bottom to HSE06's, electrons are bound hardly more deeply than in the perfect crystal, if at all, and may lie on the host. So that charge isn't counted. Whether a charge more negative than 0 is stable isn't known, since that turns on an energy that this method can't give. The hybrid started only from its structures and what those became in the other hybrid, so a level beside a charge of −1 isn't settled here either.", "At each structure's end our DFT code searched for a lower electronic state, with the net spin free. The atoms were held in that search, so it can miss a state that is lower only once they have moved. For the states that count it found none more than 0.03 eV lower.", "At a charge of +1 the defect was also relaxed from the structure and spin that it has in DD-RSH-CAM, which gave no clearly lower state that it holds tightly.", "With r²SCAN, VASP also relaxed the states that are stable or nearly so in a larger supercell, of 160 atoms whose images lie 15.0 Å apart, and corrected them likewise. That changed their energies by +0.04 eV at +2, −0.01 eV at +1, −0.05 eV at 0, −0.06 eV at −1 and −0.04 eV at −2. HSE06 wasn't run in that cell, and its energies at those charges are given the same changes. Any other charge takes the change of the nearest one that was repeated.", "As the Fermi level rises through the gap, the defect's charge seems to go from +2 to 0, then −1, then −2. (+2/0) lies 1.05 eV above the valence-band top and 4.60 eV below the conduction-band bottom. It takes more than one electron at once (negative U), and there the charge +1 lies 0.53 eV higher. (0/−1) isn't settled, and came out 5.24 eV above the valence-band top and 0.42 eV below the conduction-band bottom. (−1/−2) isn't settled, and came out 5.64 eV above the valence-band top and 0.02 eV below the conduction-band bottom.", "Counting from the valence-band top, the study from r²SCAN's energies, in the same gap, has (+2/0) at 0.93 eV; (0/−1) at 5.20 eV; (−1/−2) at 5.62 eV. Not all of that study's levels are settled.", "At a charge of 0, it has 6 O at 2.56 to 2.61 Å and 4 Y at 2.59 to 2.64 Å. At a charge of −1, with one unpaired electron and 63% of the atoms' spin on three Y, it has 6 O at 2.53 to 2.88 Å and 4 Y at 2.57 to 2.87 Å. At a charge of +2, it has 4 Y at 2.62 to 2.97 Å and 7 O at 2.67 to 3.19 Å, and one O atom has moved 3.1 Å away from it, and two O have formed a bond of 1.46 Å. At a charge of −2, it has 6 O at 2.52 to 2.94 Å and 4 Y at 2.56 to 2.92 Å, and one O atom has moved 0.7 Å away from it.", "The defect's own relaxation in HSE06 gained 0.04 eV at +2, 0.43 eV at +1, 0.01 eV at 0, 0.01 eV at −1 and 0.01 eV at −2.", "The following capture's numbers are only for information, and aren't settled, since its level isn't. At a charge of −1 the defect can capture a hole from the valence-band top, which frees 5.24 eV. The atoms then move, by 6.1 amu^½ Å in mass-weighted distance, and give 1.36 eV to phonons, so the emission peaks at 3.88 eV. Of that relaxation, 0.27 eV is the correction for the cell's size, mostly for the ions' polarisation beyond it. The motion and its forces are only those within the cell. By the forces that set off that motion, the phonons' mean energy is 47 meV, and so the Huang–Rhys factor is 29. That makes the band 0.60 eV wide at half its height in the cold, and 0.70 eV at 300 K. The two states' parabolas cross 2.8 eV up, which is the classical barrier to capture without light. Any error in HSE06's gap passes into these energies.", "That near the conduction-band bottom, and at so high a charge, (−1/−2) may not lie in the gap at all, given the error of the correction for the cell's size.", "HSE06 often makes so wide a gap too narrow, by a few tenths of an eV or, in the widest, by over 2 eV, so levels may lie further from one edge or both than is given, and one just inside the true gap may be missed.", "At a charge of +2, some of the holes are in a bond between the host's own O atoms. In HSE06 the lowest such bond that we found in the perfect crystal, calculated likewise, has its own level (+2/0) 0.46 eV above the valence-band top. To move two of the defect's holes into one far away would cost 1.17 eV at +2."], "on DD-RSH-CAM": ["Our DFT code then relaxed the perfect cell and five of the defect's structures in DD-RSH-CAM, on the same lattice. The perfect cell's atoms moved by up to 0.01 Å, which gained 0.03 eV, and the defect's structures were given the same moves beforehand. The valence-band top and the gap of 7.08 eV are DD-RSH-CAM's by our DFT code for the crystal's own cell, whose atoms were relaxed likewise, but on a k-mesh and with its symmetry kept. That hardly changed the gap. DD-RSH-CAM's share of exact exchange falls from 100% at short range to 27% at long range, which is the inverse of the crystal's electronic permittivity, and is half way between at 0.3 Å.", "The study in r²SCAN has these doubts. At a charge of −1, but for the move of the conduction-band bottom to HSE06's, electrons are bound hardly more deeply than in the perfect crystal, if at all, and may lie on the host. So that charge isn't counted. Whether a charge more negative than 0 is stable isn't known, since that turns on an energy that this method can't give. The hybrid started only from its structures, so a level beside a charge of −1 isn't settled here either.", "At each structure's end our DFT code searched for a lower electronic state, with the net spin free. The atoms were held in that search, so it can miss a state that is lower only once they have moved. For the states that count it found none more than 0.03 eV lower.", "With r²SCAN, VASP also relaxed the states that are stable or nearly so in a larger supercell, of 160 atoms whose images lie 15.0 Å apart, and corrected them likewise. That changed their energies by +0.04 eV at +2, −0.01 eV at +1, −0.05 eV at 0, −0.06 eV at −1 and −0.04 eV at −2. DD-RSH-CAM wasn't run in that cell, and its energies at those charges are given the same changes. Any other charge takes the change of the nearest one that was repeated.", "As the Fermi level rises through the gap, the defect's charge seems to go from +2 to 0, then −1, then −2. (+2/0) lies 2.14 eV above the valence-band top and 4.94 eV below the conduction-band bottom. It takes more than one electron at once (negative U), and there the charge +1 lies 0.40 eV higher. (0/−1) isn't settled, and came out 6.29 eV above the valence-band top and 0.79 eV below the conduction-band bottom. (−1/−2) isn't settled, and came out 6.73 eV above the valence-band top and 0.35 eV below the conduction-band bottom.", "Counting from the valence-band top, the study from r²SCAN's energies, in HSE06's gap of 5.7 eV, has (+2/0) at 0.93 eV; (0/−1) at 5.20 eV; (−1/−2) at 5.62 eV. That puts (+2/0) 4.72 eV, (0/−1) 0.45 eV and (−1/−2) 0.03 eV below HSE06's conduction-band bottom. Not all of that study's levels are settled.", "At a charge of 0, it has 6 O at 2.57 to 2.61 Å and 4 Y at 2.59 to 2.64 Å. At a charge of −1, with one unpaired electron and 63% of the atoms' spin on three Y, it has 6 O at 2.53 to 2.88 Å and 4 Y at 2.57 to 2.86 Å. At a charge of +2, it has 4 Y at 2.62 to 2.99 Å and 6 O at 2.67 to 3.18 Å, and one O atom has moved 3.1 Å away from it, and two O have formed a bond of 1.42 Å. At a charge of −2, it has 6 O at 2.52 to 2.93 Å and 4 Y at 2.56 to 2.91 Å, and one O atom has moved 0.7 Å away from it.", "The defect's own relaxation in DD-RSH-CAM gained 0.09 eV at +2, 0.90 eV at +1, 0.01 eV at 0, 0.03 eV at −1 and 0.03 eV at −2.", "The following capture's numbers are only for information, and aren't settled, since one of its two states isn't counted as stable. At a charge of +2 the defect can capture an electron from the conduction-band bottom, which frees 4.54 eV. Its luminescence isn't settled, since a carrier has a wide orbital, which in so small a cell gains too much by exchange with itself, so these numbers are only for information. The atoms then rearrange, by 18.8 amu^½ Å in mass-weighted distance, and give 4.05 eV to phonons, so the emission peaks at 0.48 eV. Of that relaxation, 0.32 eV is the correction for the cell's size, mostly for the ions' polarisation beyond it. The motion and its forces are only those within the cell. An atom moves by 1.5 Å or more, even to the nearest copy of the final structure. Any error in DD-RSH-CAM's gap passes into these energies. So this capture's relaxation probably includes a step from one well to another, which one pair of parabolas doesn't describe, and no phonon energy, Huang–Rhys factor, barrier or width is given. This capture is at the level (+2/+1), 2.54 eV above the valence-band top and 4.54 eV below the conduction-band bottom. That isn't among the levels above, since the state at a charge of +1 misses being stable by 0.40 eV where it comes nearest. In that state, with one unpaired electron and 82% of the atoms' spin on one O, it has 6 O at 2.50 to 2.73 Å and 4 Y at 2.62 to 2.70 Å. The guest has a host atom's site at a charge of +2 but not at +1, so the zero-phonon line and any relaxation energy include that rearrangement, which a capture may not bring about.", "In our tests on oxides of Zn, Cd or main-group metals, DD-RSH-CAM's gap was usually wider than the measured one, in nine of them by 0.7 eV on average. So this gap may be too wide, and levels may lie nearer one edge or both than is given.", "At a charge of +2, some of the holes are in a bond between the host's own O atoms. In DD-RSH-CAM the lowest such bond that we found in the perfect crystal, calculated likewise, has its own level (+2/0) 1.54 eV above the valence-band top. To move two of the defect's holes into one far away would cost 1.19 eV at +2."]}, "run_times": ["HSE06 single point, with a search for lower states, in our DFT code, 2 runs (80 to 81 atoms): 268 to 388 s each on 8 vCPUs (AMD EPYC, Intel Xeon).", "HSE06 relaxation, with a search for lower states, in our DFT code, 8 runs (80 to 81 atoms): 232 to 5,277 s each on 8 vCPUs (AMD EPYC, Intel Xeon).", "HSE06 band edges of the host in our DFT code (40 atoms): 54 s on 16 vCPUs (AMD EPYC).", "HSE06 relaxation of the host's own cell in our DFT code (40 atoms): 318 s on 8 vCPUs (Intel Xeon).", "HSE06 band edges of the host in our DFT code (40 atoms): 151 s on 8 vCPUs (Intel Xeon).", "DD-RSH-CAM single point, with a search for lower states, in our DFT code, 2 runs (80 to 81 atoms): 528 to 3,804 s each on 8 vCPUs (AMD EPYC, Intel Xeon).", "DD-RSH-CAM relaxation, with a search for lower states, in our DFT code, 7 runs (80 to 81 atoms): 414 to 4,527 s each on 8 vCPUs (AMD EPYC, Intel Xeon).", "DD-RSH-CAM band edges of the host in our DFT code (40 atoms): 93 s on 16 vCPUs (AMD EPYC).", "DD-RSH-CAM relaxation of the host's own cell in our DFT code (40 atoms): 278 s on 8 vCPUs (AMD EPYC).", "DD-RSH-CAM band edges of the host in our DFT code (40 atoms): 675 s on 8 vCPUs (Intel Xeon).", "HSE06 single point of a reference in our DFT code (1 atoms): 6 s on 8 vCPUs (AMD EPYC).", "r²SCAN single point, with a search for lower states, in our DFT code, 5 runs (80 to 81 atoms): 51 to 727 s each on 8 vCPUs (AMD EPYC, Intel Xeon).", "r²SCAN single point of a reference in our DFT code (1 atoms): 6 s on 8 vCPUs (Intel Xeon).", "G₀W₀ of the host in our DFT code (40 atoms): 73 s on 16 vCPUs (Intel Xeon).", "G₀W₀ of a doped supercell in our DFT code (81 atoms): 404 s on 16 vCPUs (Intel Xeon)."]}